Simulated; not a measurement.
{"formula": "RaPbI4", "space_group": "C2/m", "property": "band gap", "method": {"name": "HSE06, without phonons or spin–orbit coupling, but for the values that name the coupling", "program": "dft", "known_error": "In our tests on ten halides of Tl or Pb, HSE06 without spin–orbit coupling missed the measured gap by 0.3 eV on average, either way."}, "notes": ["HSE06's band edges were sought on its k-mesh, at points where the ground state's bands lie at or near their edges, and where its own levels pointed to a narrower gap. So a place that symmetry doesn't fix is usually taken from those bands, and is only rough.", "The change that spin–orbit coupling makes to the gap is from HSE06 made self-consistent with it.", "In our tests on five halides of Tl or Pb, HSE06's gap with the coupling was 0.4 to 1.0 eV narrower than the measured one.", "Coordinates of k are in the reciprocal axes of the conventional cell.", "The remaining notes are on the crystal's structure and ground state.", "Nearly all the compounds of Ra from which the hull is built are copies of like elements' compounds, so a missing competing phase is likelier than usual."], "values": {"band_gap_eV": 3.31, "gap_type": "indirect", "valence_top_at": "near k = (0.02, 0.31, 0.08)", "conduction_bottom_at": "zone-boundary point k = (1, 0, 0)", "least_direct_gap_eV": 3.52, "least_direct_gap_at": "near k = (1.02, 0, −0.17)", "band_gap_with_spin_orbit_eV": 2.72, "least_direct_gap_with_spin_orbit_eV": 2.91}, "structure": {"cell": {"a": 16.335, "b": 4.893, "c": 8.626, "beta": 122.56}, "sites": [["Ra", "2a", 0, 0, 0], ["Pb", "2d", 0, 0.5, 0.5], ["I", "4i", 0.1311, 0, 0.4881], ["I", "4i", 0.3661, 0, 0.0579]], "relaxed_in": "r²SCAN+rVV10", "starting_structure": "a guess, made by putting other elements into another crystal's structure, with its cell estimated from like compounds, by learned potentials and a fit to DFT's volumes"}, "ground_state": {"method": "r²SCAN+rVV10", "program": "dft", "energy_above_hull_meV_per_atom": 84, "band_gap_eV": 2.9, "band_gap_with_spin_orbit_eV": 2.34, "magnetic_order": "none"}, "run_times": {"this_property": ["HSE06 single point with band energies, 2 runs (6 atoms): 19 s (16 k-points, bands at 3 k-points) and 31 s (45 k-points, bands at 8 k-points) on 16 vCPUs (Intel Xeon).", "HSE06+SOC single point with band energies (6 atoms, 16 k-points, bands at 3 k-points): 5.8 min on 32 vCPUs (Intel Xeon).", "Together these used 3.3 vCPU-hours."]}}